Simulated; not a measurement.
{"formula": "Fe7Ni", "space_group": "I4/mmm", "property": "magnetic ground state among collinear orders", "method": {"name": "r²SCAN", "program": "dft", "known_error": "On metals of V to Ni other than oxides and halides in our tests, it told rightly whether a magnet has a net moment or is an antiferromagnet in 82 of 96, made strong magnets' net moments 14% too large on average, and gave moments to 13 of 22 that have no magnetic order. Its competing phases and elements may have used any of our builds. Put on one zero, their energies agreed within 0.13 meV per atom in nine of ten, but about one magnetic run in fifty ended in another state."}, "notes": ["The moments are spins alone, and a site's is that within a sphere whose radius is about 0.4 of its atom's shortest bond.", "A label such as Fe1 counts that element's sites, in the structure's order.", "Moments that are too large can reverse the polarisation's sign, as they do in iron.", "r²SCAN puts the magnetic metals Cr, Fe and Co too low in energy beside many of their compounds, so one that has been made can seem unstable, most of all where that element is among its competing phases.", "In our tests r²SCAN made most magnetic metals' net moments too large, a few by over half. A weak moment can be several times too large, and even a large one may not be real."], "caution": "Some of these results are doubtful; see the notes after them.", "structure": {"cell": {"a": 4.025, "c": 11.479}, "sites": [["Fe", "2a", 0, 0, 0], ["Fe", "4e", 0, 0, 0.2489], ["Fe", "8g", 0, 0.5, 0.1246], ["Ni", "2b", 0, 0, 0.5]], "relaxed_in": "r²SCAN", "starting_structure": "a calculated one from the Alexandria database"}, "values": {"magnetic_order": "ferromagnetic", "kind_of_order_is_decided_in_this_method": true, "net_moment_μB_per_formula_unit": 19.81, "magnetisation_T": 2.48, "site_moments_μB": {"Fe1": 2.61, "Fe2": 2.76, "Fe3": 2.91, "Ni": 1.08}, "spin_polarisation_at_fermi_level_percent": -32, "list_of_orders": [{"order": "parallel spins", "energy_meV_per_magnetic_atom": 0}, {"order": "spins opposed in 1/4 of the Fe1–Fe3 pairs at 2.47 Å, 1/4 of the Fe2–Fe3 pairs at 2.47 Å and none of the Fe1–Fe2 pairs at 2.86 Å (0.6 μB on Ni)", "energy_meV_per_magnetic_atom": 185}, {"order": "spins opposed in none of the Fe1–Fe3 pairs at 2.47 Å, half of the Fe2–Fe3 pairs at 2.47 Å and none of the Fe1–Fe2 pairs at 2.86 Å", "energy_meV_per_magnetic_atom": 190}, {"order": "spins opposed in all of the Fe1–Fe3 pairs at 2.47 Å, none of the Fe2–Fe3 pairs at 2.47 Å and all of the Fe1–Fe2 pairs at 2.86 Å", "energy_meV_per_magnetic_atom": 191}]}, "ground_state": {"method": "r²SCAN", "program": "dft", "energy_above_hull_meV_per_atom": 1}, "notes_on_the_results": {"notes": ["By their coarse meshes of k-points, the list's energies can be several meV off.", "The polarisation is averaged over about 0.1 eV, and is negative since it favours the minority spin.", "This is the lowest state found from 35 collinear starts. The list's distances and energies, per Fe or Ni atom, are from rougher runs with fewer k-points, on the structure relaxed from parallel spins. One opposed order ends in a cell of another shape, which differs from this one by a strain of up to 10%, and lies 174 meV per Fe or Ni atom above this state. That isn't a coupling of the spins. The list leaves out further states, from +214 up."]}}